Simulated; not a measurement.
{"formula": "MgNb2O6", "space_group": "C2/m", "property": "Seebeck coefficient against doping and temperature", "of": {"carriers": "holes"}, "method": {"name": "Boltzmann equation at a constant relaxation time, on r²SCAN's bands with spin–orbit coupling", "program": "The DFT code and BoltzTraP2 26.3.1", "known_error": "In our only tests with gaps over 1 eV in r²SCAN, on three oxides and TiCoSb, whose gaps reach 2.2 eV, it fell short of all 14 measured coefficients, typically by a third."}, "notes": ["BoltzTraP2 interpolated the bands from 393 k-points that symmetry leaves distinct, and misses further points near the edges by about 1 meV.", "Each mass is that of one parabolic band with as many holes and the same conductivity or Seebeck coefficient.", "The values without an axis are for grains of all orientations side by side. In so low a symmetry the axes are the conductivity's principal ones, which are found anew at each doping and temperature.", "While one sign of carrier conducts, the coefficient depends on how the relaxation time changes with energy, and not on its length. The second set of values has scattering in proportion to the density of states, which in doped crystals missed measurements by more, nearly always falling short, and sometimes had the wrong sign.", "Doping only moves the Fermi level in the static crystal's bands, which is crude at 10²¹ per cm³. Phonon drag and polarons are left out, and whether the crystal can be so doped or so heated isn't calculated.", "The remaining notes are on the crystal's structure and ground state.", "In a wide-gap oxide of Ti, V, Nb, Ta, Mo or W, the gap in r²SCAN is typically 0 to 15% below the measured edge of absorption, by our tests."], "caution": "Some of these results are doubtful; see the notes after them.", "structure": {"cell": {"a": 9.84, "b": 3.745, "c": 6.686, "beta": 115.1}, "sites": [["Mg", "2a", 0, 0, 0], ["Nb", "4i", 0.1821, 0, 0.6464], ["O", "4i", 0.0164, 0, 0.7088], ["O", "4i", 0.3037, 0, 0.4318], ["O", "4i", 0.348, 0, 0.9039]], "relaxed_in": "r²SCAN", "starting_structure": "a calculated one from the Alexandria database"}, "values": {"net_doping_per_cm3": [1e+18, 1e+19, 1e+20, 1e+21], "seebeck_coefficient_microvolt_per_K": {"300 K": [754, 556, 359, 174], "600 K": [832, 634, 436, 240], "900 K": [874, 676, 478, 281]}, "seebeck_coefficient_with_scattering_by_density_of_states_microvolt_per_K": {"300 K": [694, 496, 300, 119], "600 K": [779, 581, 383, 190], "900 K": [829, 630, 432, 237]}, "seebeck_coefficient_by_axis_microvolt_per_K": {"best conducting": {"300 K": [759, 561, 364, 177], "600 K": [831, 633, 434, 238], "900 K": [870, 672, 474, 276]}, "second": {"300 K": [746, 548, 351, 165], "600 K": [823, 625, 427, 231], "900 K": [868, 669, 471, 274]}, "third": {"300 K": [753, 555, 359, 182], "600 K": [854, 656, 458, 265], "900 K": [898, 700, 501, 304]}}, "conductivity_over_relaxation_time_1e18_per_ohm_m_s": {"300 K": [0.01, 0.099, 0.99, 9.6], "600 K": [0.0079, 0.079, 0.79, 7.5], "900 K": [0.0061, 0.061, 0.61, 5.9]}, "conductivity_over_relaxation_time_by_axis_1e18_per_ohm_m_s": {"best conducting": {"300 K": [0.017, 0.17, 1.7, 17], "600 K": [0.014, 0.14, 1.4, 13], "900 K": [0.01, 0.1, 1.0, 10]}, "second": {"300 K": [0.0088, 0.088, 0.87, 8.2], "600 K": [0.0065, 0.065, 0.64, 6.1], "900 K": [0.0048, 0.048, 0.48, 4.6]}, "third": {"300 K": [0.0041, 0.041, 0.41, 3.9], "600 K": [0.0036, 0.036, 0.36, 3.5], "900 K": [0.0031, 0.031, 0.31, 3.1]}}, "fermi_level_below_the_valence_band_top_eV": {"300 K": [-0.16, -0.1, -0.04, 0.03], "600 K": [-0.39, -0.27, -0.15, -0.02], "900 K": [-0.63, -0.45, -0.27, -0.09]}, "conductivity_mass_in_electron_masses": {"300 K": [2.8, 2.8, 2.8, 2.9], "600 K": [3.6, 3.6, 3.6, 3.7], "900 K": [4.6, 4.6, 4.6, 4.8]}, "seebeck_mass_in_electron_masses": {"300 K": [7.5, 7.5, 7.6, 7.6], "600 K": [6.9, 6.9, 6.9, 6.8], "900 K": [6.4, 6.4, 6.4, 6.3]}, "highest_power_factor_over_relaxation_time_1e10_W_per_m_K2_s": {"300 K": 29, "600 K": 44, "900 K": 46}, "doping_at_that_power_factor_per_cm3": {"300 K": 1e+21, "600 K": 1e+21, "900 K": 1e+21}, "seebeck_coefficient_at_that_power_factor_microvolt_per_K": {"300 K": 174, "600 K": 240, "900 K": 281}, "gap_of_these_bands_eV": 4.38}, "ground_state": {"method": "r²SCAN", "program": "dft", "energy_above_hull_meV_per_atom": 73, "magnetic_order": "none"}, "notes_on_the_results": {"notes": ["The bands have a gap of 4.38 eV, against a gap of 4.39 eV without spin–orbit coupling.", "Within 0.3 eV of their top, the valence bands have maxima at a point near k = (0.63, 0.39, 0.19) (4 valleys), at a point near k = (0.52, 0, −0.19) (2 valleys, 0.06 eV lower), at a point near k = (0.99, 0.21, 0.01) (2 valleys, 0.15 eV lower), at the zone-boundary point k = (0, 0, 0.5) (one valley, 0.24 eV lower) and further off at other points. Here k is in the reciprocal axes of the conventional cell. Valleys with a barrier of under 15 meV between them count as one.", "The highest power factor is sought among the dopings of 10¹⁷ to 10²¹ per cm³ that give the coefficient the carriers' own sign, and leave the Fermi level within 0.5 eV of the gap. At 300, 600 and 900 K it is still rising at one of those limits.", "The remaining notes are on the crystal's structure and ground state.", "The crystal lies 73 meV per atom above another structure of this formula, a measured one (COD 9012222) in space group Pbcn."]}, "run_times": {"this_property": ["r²SCAN+SOC single point with band energies, 3 runs (9 atoms, 100 k-points): from 6 s (bands at 22 k-points) to 21 s (bands at 299 k-points) on 16 vCPUs (AMD EPYC), summing to 36 s.", "BoltzTraP2, band interpolation and Boltzmann transport (9 atoms, 13 bands, 393 irreducible k-points): 13 s on 4 vCPUs (AMD EPYC).", "BoltzTraP2, band interpolation and search for valleys (9 atoms, 13 bands, 393 irreducible k-points): 6 s on 4 vCPUs (AMD EPYC).", "Together these used 11 vCPU-minutes."]}}